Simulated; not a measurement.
{"formula": "MgPt2Zn", "space_group": "I4/mmm", "property": "plasma frequency and Fermi velocity", "method": {"name": "r²SCAN", "program": "The DFT code and BoltzTraP2 26.3.1", "known_error": "In our tests on 28 metals, its plasma frequencies missed the measured ones by 13% in the median and were mostly too high, most of all in the magnets Fe and FeSn, at 1.7 and 2.6 times the measured."}, "notes": ["BoltzTraP2 interpolated the bands from 301 irreducible k-points. The sums over the Fermi surface are at 300 K, without spin–orbit coupling. The plasma frequency is Drude's, unscreened. All electrons are taken to have one mean free path λ, which isn't calculated. Correlations that make electrons heavier are left out."], "caution": "The crystal's structure or ground state is in some doubt; see the notes after the results.", "values": {"plasma_frequency_eV": 7.27, "rms_fermi_velocity_1e5_m_per_s": 11.5, "resistivity_times_mean_free_path_1e-16_ohm_m2": 11.1, "lowest_plasma_frequency_eV": 6.6, "highest_plasma_frequency_eV": 8.44, "resistivity_times_mean_free_path_along_best_axis_1e-16_ohm_m2": 8.35, "resistivity_times_mean_free_path_along_worst_axis_1e-16_ohm_m2": 13.2}, "structure": {"cell": {"a": 4.085, "c": 7.062}, "sites": [["Mg", "2a", 0, 0, 0], ["Pt", "4d", 0, 0.5, 0.25], ["Zn", "2b", 0, 0, 0.5]], "relaxed_in": "r²SCAN", "starting_structure": "a calculated one from the Open Quantum Materials Database"}, "ground_state": {"method": "r²SCAN", "program": "dft", "energy_above_hull_meV_per_atom": 0, "magnetic_order": "none"}, "notes_on_the_results": {"notes": ["The plasma frequency is 6.60 eV in the ab plane and 8.44 along c, with a root mean square of 7.27. On their own k-mesh, these sums have 0.23 states per eV and atom at the Fermi level.", "The resistivity times λ is 13.2 × 10⁻¹⁶ Ω m² in the ab plane and 8.35 along c, with a harmonic mean of 11.1.", "The remaining notes are on the crystal's structure and ground state.", "Learned potentials relaxed some other structures of this formula and put them higher, and DFT didn't calculate them, so one may still be lower."]}, "run_times": {"this_property": ["r²SCAN single point with band energies, 3 runs (4 atoms, 800 k-points): from 9 s (bands at 163 k-points) to 12 s (bands at 301 k-points) on 4 vCPUs, summing to 31 s.", "BoltzTraP2, band interpolation and Boltzmann transport, 2 runs (4 atoms, 4 bands): 6 s (163 irreducible k-points) and 8 s (301 irreducible k-points) on 4 vCPUs (AMD EPYC).", "Together these used 3.0 vCPU-minutes."]}}